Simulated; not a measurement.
{"formula": "CuTaNbS4", "space_group": "P3m1", "property": "Bader charges", "method": {"name": "r²SCAN+rVV10, with Bader's analysis of the density", "program": "our DFT code", "known_error": "In our tests on over 100 crystals, our DFT code's and VASP's mean charges of an element differed by 0.01 e in the median, and by about 0.3 e at most, in perchlorates, where our DFT code's match a calculation with all the electrons."}, "notes": ["Sites are numbered by element in the order of the structure's list, and are given only where an element's atoms differ by 0.05 e or more.", "A Bader charge is not an oxidation state: in a salt it's usually smaller, and in an alloy it also counts how the atoms share the space.", "Our own script averages the atoms' charges, and gives any maximum of the density on a bond between two like atoms of a non-metal or metalloid to those atoms.", "Electrons between the atoms, as in an electride, count as an atom's unless the density has a maximum there.", "The values leave out spin–orbit coupling."], "structure": {"cell": {"a": 3.358, "c": 12.668}, "sites": [["Cu", "1a", 0, 0, 0], ["Ta", "1b", "1/3", "2/3", 0.2951], ["Nb", "1a", 0, 0, 0.7744], ["S", "1a", 0, 0, 0.1723], ["S", "1a", 0, 0, 0.414], ["S", "1b", "1/3", "2/3", 0.6543], ["S", "1b", "1/3", "2/3", 0.9015]], "relaxed_in": "r²SCAN+rVV10", "starting_structure": "a calculated one, made by putting other elements into a structure from the Materials Project or the Crystallography Open Database and relaxing it with the learned potential PET-OMat"}, "values": {"mean_charges_e": {"Cu": 0.54, "Ta": 1.78, "Nb": 1.56, "S": -0.97}, "charges_of_unlike_sites_e": {"S1": -1.02, "S2": -0.93, "S3": -0.86, "S4": -1.06}, "mean_basin_volumes_Å3": {"Cu": 12.7, "Ta": 12.9, "Nb": 13.1, "S": 21.2}}, "ground_state": {"method": "r²SCAN+rVV10", "program": "our DFT code", "energy_above_hull_meV_per_atom": 32, "magnetic_order": "none"}, "run_times": {"this_property": ["Our DFT code, r²SCAN+rVV10 single point with Bader charges (7 atoms, 900 k-points, spin-polarised): 33 s on 16 vCPUs (AMD EPYC)."]}}